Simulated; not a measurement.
{"formula": "HoTeI", "space_group": "Pmmn", "property": "Bader charges", "method": {"name": "r²SCAN+rVV10, with Bader's analysis of the density", "program": "our DFT code", "known_error": "In our tests on ten compounds of lanthanides with 4f in the core, our DFT code's charge on the lanthanide was 0.03 to 0.08 e higher than VASP's, and no other element's differed by more."}, "notes": ["A Bader charge is not an oxidation state: in a salt it's usually smaller, and in an alloy it also counts how the atoms share the space.", "Our own script averages the atoms' charges, and gives any maximum of the density on a bond between two like atoms of a non-metal or metalloid to those atoms.", "The values leave out spin–orbit coupling.", "The remaining notes are on the crystal's structure and ground state.", "Ho is calculated as trivalent, with its 4f electrons held in the core, so their moment and levels are left out. Its PAW file is pslibrary's, regenerated with an added f projector that was set by agreement with VASP.", "The gap in r²SCAN+rVV10 is typically 20 to 30% too narrow, by our tests.", "With spin–orbit coupling a gap in r²SCAN+rVV10 is usually too narrow, so it needn't be nearer the real one than the gap without.", "The ground state's values with spin–orbit coupling are our DFT code's without it, plus the changes that VASP finds in r²SCAN, since our DFT code can't add it with our PAW files that hold 4f electrons in the core."], "caution": "The crystal's structure or ground state is in some doubt; see the notes after the results.", "values": {"mean_charges_e": {"Ho": 1.82, "Te": -1.18, "I": -0.64}, "mean_basin_volumes_Å3": {"Ho": 17.0, "Te": 45.0, "I": 49.5}}, "structure": {"origin_choice": 2, "cell": {"a": 4.289, "b": 6.056, "c": 8.628}, "sites": [["Ho", "2a", 0.25, 0.25, 0.1337], ["Te", "2b", 0.25, 0.75, 0.1185], ["I", "2b", 0.25, 0.75, 0.6211]], "relaxed_in": "r²SCAN+rVV10", "starting_structure": "a calculated one, made by putting other elements into a structure from the Materials Project or the Crystallography Open Database and relaxing it with the learned potential PET-OMat"}, "ground_state": {"method": "r²SCAN+rVV10", "program": "our DFT code", "energy_above_hull_meV_per_atom": 4, "magnetic_order_without_4f_moments": "none"}, "notes_on_the_results": {"notes": ["The remaining notes are on the crystal's structure and ground state.", "The crystal's relaxation moved far from the starting structure.", "The ground state's band edges weren't searched for again with spin–orbit coupling, so its gap with that may be too wide."]}, "run_times": {"this_property": ["Our DFT code, r²SCAN+rVV10 single point with Bader charges (6 atoms, 180 k-points): 18 s on 4 vCPUs (Intel Xeon)."]}}